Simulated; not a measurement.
{"formula": "K4CeY3Se8", "space_group": "R-3m", "property": "orbital make-up of the electronic states", "method": {"name": "r²SCAN+rVV10, with Löwdin's projections of the states", "program": "our DFT code", "known_error": "In our tests on 61 crystals, our DFT code and VASP agreed within 0.05 eV on a centre and 1 point on a share nine times in ten, but another choice of orbitals often changes a share by 10 to 60% of itself, and typically moves a centre by 0.1 eV, or by 0.3 for an early metal's d and 0.7 for a metal's p."}, "notes": ["Our DFT code projects the states on free atoms' orbitals, made orthogonal by Löwdin's method, and our own script averages over energy, so counts and shares are approximate.", "A shell's centre is the mean energy of the middle 80% of its filled states, over all its element's atoms, and its marks are the means around their 10% and 90% points. Its count includes its share of the bonds, so a formally empty shell has one too.", "Energies are from the valence-band top, and states are counted down to −12 eV, or −17 for K 3p, Ce 5d, Y 4d and Se 4p. A shell may have gaps between its marks, so its centre is a mean and needn't be a level. Weight in a distant band can pull a mark far out, and the centre too.", "The shares of the highest filled and the lowest empty state are means over any states that are degenerate with them. Those within 0.3 eV can differ, since a flatter band nearby can outweigh that state.", "The rest of the states lies in shells that aren't named, such as most elements' outer s, or in no orbital, as between the atoms. Most metals' empty p shells aren't projected on, so their neighbours' counts and shares take in part of that weight.", "The d shells of Ce and Y are wide enough to take in part of the neighbours' states, so their weight in the filled states can be too high.", "These states are calculated without spin–orbit coupling, which would split Ce 4f and Se 4p.", "The remaining notes are on the crystal's structure and ground state.", "r²SCAN leaves the 4f electron of trivalent Ce at the Fermi level, which can make an insulator a metal. A partly filled 4f shell has several states in r²SCAN, and a calculation can end in one that is up to 0.1 eV per atom above the lowest.", "r²SCAN+rVV10 can choose the wrong magnetic order, or give one to a crystal that really has none."], "caution": "The crystal's structure or ground state is in some doubt; see the notes after the results.", "values": {"filled_shells": {"K 3p": {"electrons_per_atom": 6.0, "centre_eV": -14.53, "lower_mark_eV": -14.7, "upper_mark_eV": -14.2}, "Ce 5d": {"electrons_per_atom": 1.8, "centre_eV": null, "lower_mark_eV": null, "upper_mark_eV": -2.5}, "Ce 4f": {"electrons_per_atom": 1.2, "centre_eV": -0.26, "lower_mark_eV": -2.2, "upper_mark_eV": 0.0}, "Y 4d": {"electrons_per_atom": 1.7, "centre_eV": null, "lower_mark_eV": null, "upper_mark_eV": -2.6}, "Se 4p": {"electrons_per_atom": 4.9, "centre_eV": -2.92, "lower_mark_eV": -4.0, "upper_mark_eV": -2.0}}, "shares_within_0.3_eV_of_the_valence_band_top_percent": {"Ce 4f": 99}, "shares_within_0.3_eV_of_the_conduction_band_bottom_percent": {"Ce 4f": 64, "Y 4d": 21, "Ce 5d": 6, "Se 4p": 3, "the rest": 6}, "shares_of_the_highest_filled_state_percent": {"Ce 4f": 100}, "shares_of_the_lowest_empty_state_percent": {"Y 4d": 60, "Ce 5d": 18, "Se 4p": 7, "the rest": 15}, "other_spins_edge_below_the_valence_band_top_eV": 1.48, "other_spins_edge_above_the_conduction_band_bottom_eV": 0.04, "top_and_bottom_have_opposite_spins": false}, "structure": {"cell": {"a": 8.452, "c": 22.67}, "sites": [["K", "3a", 0, 0, 0], ["K", "9e", 0.5, 0, 0], ["Ce", "3b", 0, 0, 0.5], ["Y", "9d", 0.5, 0, 0.5], ["Se", "6c", 0, 0, 0.2357], ["Se", "18h", 0.1625, 0.8375, 0.0967]], "relaxed_in": "r²SCAN+rVV10", "starting_structure": "a calculated one from the Alexandria database"}, "ground_state": {"method": "r²SCAN+rVV10", "program": "our DFT code", "energy_above_hull_meV_per_atom": 4, "magnetic_order": "ferromagnetic", "kind_of_order_is_decided_in_this_method": false}, "notes_on_the_results": {"notes": ["Part of Ce 5d lies far down, among the s bands, which pull its lower mark down to −12.2 eV, and can pull its centre too, which comes out at −4.08 eV, so neither is given as a value.", "Part of Y 4d lies far down, among the s bands, which pull its lower mark down to −11.6 eV, and can pull its centre too, which comes out at −3.92 eV, so neither is given as a value.", "The highest energy at which K 3p holds most of the states is −14.30 eV, and the next band begins 0.75 eV above that.", "The remaining notes are on the crystal's structure and ground state.", "The magnetic order is undecided, since the lowest states are too close to rank with confidence. The spins lie 8.5 Å or more apart and hardly couple, so they would be paramagnetic at all but the lowest temperatures.", "Beside the open 4f shell of trivalent Ce, the gap in r²SCAN+rVV10 usually opens at the 4f levels, and one of this size was typically a third of HSE06's in our tests."]}, "run_times": {"this_property": ["Our DFT code, r²SCAN+rVV10 single point with density of states (16 atoms, 5×5×5 k-mesh, 8×8×8 k-mesh for the density of states, spin-polarised): 2.8 min on 16 vCPUs (Intel Xeon)."]}}